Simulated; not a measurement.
{"material": "Nb(110) on TiO₂-ended BaTiO₃(001) (cubic perovskite structure)", "family": "metal films on oxides and halides", "design": {"metal": "Nb(110)", "substrate": "BaTiO3(001):TiO2"}, "interface": "Nb(110) on TiO₂-ended BaTiO₃(001) (cubic perovskite structure)", "metal_structure": "bcc", "model": "A clean film on a clean face, at 0 K. It is strained to a common cell with at least six of its atoms to a layer, and never to a smaller one or a multiple of that, even where the two lattices match, so it usually meets the face at many different sites. The work of adhesion is the work to part them, or twice the metal's surface energy if that is less. The contact angle follows from it by the Young–Dupré equation.", "method": "r²SCAN+rVV10 with PAW at 450 eV, in the DFT code. The learned potential PET-MAD searched for the face's reconstruction and the film's placing, and DFT relaxed the lowest that it found, with the ceramic's lower half held and the film's outer layers rigid. There is no dipole correction. Each material's crystal and surface energy, and an insulator's band edges, were calculated once beforehand, and aren't among this design's timed runs.", "check_against_measurements": {"summary": "The work of adhesion was compared with published wetting, mostly read at second hand (Harding 1970, Ogino 1973, Li 1992, Gladkikh 2015, and others). Nearly all is of liquid drops, whose works were divided by 0.78, the median ratio of the liquids' measured tensions to the calculated surface energies. On 46 pairs, changes were 0.73 J/m² off, against 0.84 for predicting none, but changes of substrate alone were no better than predicting none, and Fe, Co and Ni on silica came out about 1 J/m² too low. So the least change is supported only for a change of metal. A single contact angle, fitted to all pairs, does better, at 0.60. Pairs that reacted in the laboratory were left out, though some are allowed here, such as Ti on MgO. The angle was not scored, and the height and the barrier are unchecked. Three pairs that were found later, on Y₂O₃ and BaTiO₃, were missed by 0.4 to 0.6 J/m², and leave those figures nearly as they are. Only 16 of the listed crystals were compared, so the rest are unchecked, as are films of Sb, Bi and compounds.", "properties": {"work of adhesion": {"bar": "missed, with an error in a change of 0.73 J/m² where at most 0.45 was allowed, and 73% of signs right where 80% were needed", "least_change_taken_as_resolved": "0.8 J/m²"}}, "failed": {"a work of adhesion's change between two substrates": "an error in a change of 0.68 J/m², against a bar of 0.45 and 0.60 for predicting no change"}}, "warnings": ["A barrier below about 1 eV may be no barrier at all, since r²SCAN's Fermi level stops near its own conduction edge, which lies up to 0.8 eV below HSE06's.", "There is no Hubbard U, and no spin unless the metal is a magnet, so electrons that pass to the oxide's cations are poorly described."], "work_of_adhesion_J_per_m2": 3.13, "work_to_part_J_per_m2": 3.13, "work_to_part_before_sides_relax_J_per_m2": 3.8, "work_to_part_by_PET_MAD_J_per_m2": 2.77, "contact_angle_degrees": 75, "metal_surface_energy_J_per_m2": 2.48, "ceramic_surface_energy_mean_of_both_faces_J_per_m2": 1.28, "first_layer_above_highest_ceramic_atom_angstrom": 1.81, "first_layer_to_nearest_ceramic_atom": {"Nb–Ba": {"least_angstrom": 4.41, "mean_angstrom": 4.5}, "Nb–O": {"least_angstrom": 2.11, "mean_angstrom": 2.18}, "Nb–Ti": {"least_angstrom": 2.71, "mean_angstrom": 2.8}}, "area_angstrom2": 47.6, "film_principal_strains": [0.0465, -0.0133], "angle_as_laid_between_film_shortest_in_plane_bond_and_face_shortest_repeat_degrees": 26.6, "k_mesh": [5, 3, 1], "electron_barrier_with_HSE06_edges_eV": 0.08, "ceramic_HSE06_gap_on_its_mesh_eV": 3.25, "barrier_range_over_the_middle_atoms_eV": 0.49, "barrier_definition": "The bulk's HSE06 conduction edge, lined up on the electrostatic potential at the slab's middle atoms, less the slab's r²SCAN+rVV10 Fermi level. The range is the span of those atoms' line-ups. That span is between single sites of a thin, relaxed slab, and isn't the mean's error. In 101 test designs the innermost atoms alone moved the mean by at most about 0.25 eV.", "bulk_HSE06_and_r2SCAN_edges_seconds_on_16_CPUs": 14, "structure_relaxed_by_PET_MAD": {"cell_angstrom": [[3.982, 3.982, 0.0], [-7.965, 3.982, 0.0], [0.0, 0.0, 30.173]], "elements": ["Ba", "Ba", "Ba", "O", "O", "O", "Ti", "Ti", "Ti", "O", "O", "O", "O", "O", "O", "Ba", "Ba", "Ba", "O", "O", "O", "Ti", "Ti", "Ti", "O", "O", "O", "O", "O", "O", "Ba", "Ba", "Ba", "O", "O", "O", "Ti", "Ti", "Ti", "O", "O", "O", "O", "O", "O", "Nb", "Nb", "Nb", "Nb", "Nb", "Nb", "Nb", "Nb", "Nb", "Nb", "Nb", "Nb", "Nb", "Nb", "Nb", "Nb", "Nb", "Nb", "Nb", "Nb", "Nb", "Nb", "Nb", "Nb"], "positions_angstrom": [[-3.976, 3.989, 5.522], [0.006, 0.007, 5.522], [0.006, 3.989, 5.522], [-1.995, 5.97, 5.5], [1.987, 1.987, 5.5], [-1.995, 1.987, 5.5], [-1.978, 5.988, 7.386], [2.004, 2.006, 7.386], [-1.978, 2.006, 7.386], [-3.99, 5.969, 7.413], [-0.008, 1.987, 7.413], [-0.008, 5.969, 7.413], [-1.995, 3.974, 7.413], [-5.978, 3.974, 7.413], [1.987, 3.974, 7.413], [-3.982, 3.982, 9.457], [0.0, 0.0, 9.457], [-0.0, 3.982, 9.457], [-1.991, 5.974, 9.457], [1.991, 1.991, 9.457], [-1.991, 1.991, 9.457], [-2.022, 5.939, 11.375], [1.946, 1.953, 11.424], [-2.042, 1.958, 11.378], [-3.931, 5.987, 11.478], [0.027, 2.008, 11.476], [-3.949, 2.011, 11.462], [-1.968, 4.014, 11.46], [-5.949, 4.004, 11.479], [2.005, 4.026, 11.479], [-3.969, 4.014, 13.438], [-3.984, 7.963, 13.426], [-0.013, 3.952, 13.437], [-1.924, 5.946, 13.506], [2.005, 2.005, 13.449], [-2.031, 2.045, 13.503], [-1.978, 6.074, 15.409], [-5.966, 5.981, 15.46], [-1.991, 1.899, 15.407], [-3.915, 6.109, 15.564], [-0.051, 1.876, 15.563], [-3.968, 2.011, 15.818], [-1.977, 4.002, 15.874], [-5.828, 4.023, 15.539], [1.854, 3.962, 15.536], [-2.996, 3.064, 17.632], [-0.142, 1.725, 17.659], [-5.728, 4.222, 17.672], [-0.957, 4.938, 17.636], [1.762, 3.768, 17.674], [-3.828, 6.273, 17.662], [-3.324, 4.633, 19.986], [-0.642, 3.374, 19.988], [2.0, 2.013, 20.023], [-5.329, 2.637, 19.995], [-2.62, 1.388, 19.995], [0.007, 0.022, 20.045], [-2.979, 3.013, 22.343], [-0.324, 1.686, 22.343], [-5.634, 4.34, 22.343], [-0.987, 5.004, 22.343], [1.668, 3.677, 22.343], [-3.642, 6.332, 22.343], [-3.31, 4.672, 24.673], [-0.656, 3.345, 24.673], [1.999, 2.017, 24.673], [-5.302, 2.681, 24.673], [-2.647, 1.354, 24.673], [0.008, 0.026, 24.673]]}, "structure_relaxed_by_DFT": {"cell_angstrom": [[3.982, 3.982, 0.0], [-7.965, 3.982, 0.0], [0.0, 0.0, 30.173]], "elements": ["Ba", "Ba", "Ba", "O", "O", "O", "Ti", "Ti", "Ti", "O", "O", "O", "O", "O", "O", "Ba", "Ba", "Ba", "O", "O", "O", "Ti", "Ti", "Ti", "O", "O", "O", "O", "O", "O", "Ba", "Ba", "Ba", "O", "O", "O", "Ti", "Ti", "Ti", "O", "O", "O", "O", "O", "O", "Nb", "Nb", "Nb", "Nb", "Nb", "Nb", "Nb", "Nb", "Nb", "Nb", "Nb", "Nb", "Nb", "Nb", "Nb", "Nb", "Nb", "Nb", "Nb", "Nb", "Nb", "Nb", "Nb", "Nb"], "positions_angstrom": [[-3.976, 3.989, 5.522], [0.006, 0.007, 5.522], [0.006, 3.989, 5.522], [-1.995, 5.97, 5.5], [1.987, 1.987, 5.5], [-1.995, 1.987, 5.5], [-1.978, 5.988, 7.386], [2.004, 2.006, 7.386], [-1.978, 2.006, 7.386], [-3.99, 5.969, 7.413], [-0.008, 1.987, 7.413], [-0.008, 5.969, 7.413], [-1.995, 3.974, 7.413], [-5.978, 3.974, 7.413], [1.987, 3.974, 7.413], [-3.982, 3.982, 9.457], [0.0, 0.0, 9.457], [0.0, 3.982, 9.457], [-1.991, 5.974, 9.457], [1.991, 1.991, 9.457], [-1.991, 1.991, 9.457], [-1.996, 5.977, 11.377], [1.977, 1.992, 11.431], [-2.011, 1.99, 11.379], [-3.955, 5.974, 11.468], [-0.0, 1.996, 11.467], [-3.969, 1.995, 11.452], [-1.984, 3.99, 11.448], [-5.963, 3.975, 11.464], [1.992, 3.999, 11.464], [-3.968, 4.02, 13.421], [-3.981, 7.971, 13.415], [-0.012, 3.956, 13.422], [-1.929, 5.946, 13.486], [1.998, 1.997, 13.418], [-2.036, 2.036, 13.483], [-1.973, 6.05, 15.392], [-5.97, 5.982, 15.433], [-2.003, 1.931, 15.393], [-3.913, 6.101, 15.521], [-0.059, 1.883, 15.519], [-3.976, 2.005, 15.807], [-1.983, 3.996, 15.778], [-5.838, 4.023, 15.496], [1.865, 3.96, 15.492], [-3.032, 3.078, 17.624], [-0.162, 1.728, 17.617], [-5.732, 4.245, 17.613], [-0.927, 4.916, 17.623], [1.759, 3.745, 17.61], [-3.814, 6.265, 17.62], [-3.317, 4.642, 19.901], [-0.651, 3.355, 19.904], [1.998, 2.009, 19.93], [-5.32, 2.656, 19.905], [-2.628, 1.358, 19.906], [0.007, 0.018, 19.982], [-2.977, 3.008, 22.193], [-0.322, 1.68, 22.193], [-5.632, 4.335, 22.193], [-0.986, 4.999, 22.193], [1.669, 3.671, 22.193], [-3.641, 6.326, 22.193], [-3.309, 4.667, 24.523], [-0.654, 3.339, 24.523], [2.001, 2.012, 24.523], [-5.3, 2.676, 24.523], [-2.646, 1.348, 24.523], [0.009, 0.021, 24.523]]}, "notes_on_the_results": {"warnings": ["The ceramic's highest atom, from which the height is taken, is one O that stands 0.36 Å higher than the top of the bare face. It needn't have risen alone."]}, "run_times": ["search of a film's placings with PET-MAD (69 atoms): 70 s on 16 vCPUs (AMD EPYC).", "r²SCAN+rVV10 relaxation of a slab, 5 runs (24 to 69 atoms): 25 to 344 s each on 16 vCPUs (AMD EPYC, Intel Xeon).", "r²SCAN+rVV10 levels of a slab (69 atoms): 56 s on 16 vCPUs (AMD EPYC)."]}